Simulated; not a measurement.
{"formula": "Cs4PbU3S12", "space_group": "Im-3m", "property": "refractive index and optical absorption", "method": {"name": "r²SCAN+rVV10 by independent particles, moved to HSE06's gap, without excitons, local fields, phonons or spin–orbit coupling", "program": "dft", "known_error": "In our tests on 54 crystals with direct gaps over 1.2 eV, it missed the refractive index measured below the gap by 3% on average, while Abbe numbers were about a quarter too high, and absorption near the edge was often only half the measured."}, "notes": ["The onsets share the error of HSE06's gap. In our three tests on gaps that end in an empty f level, HSE06 without spin–orbit coupling lay 0 to 1.1 eV above the measured optical gap.", "The remaining notes are on the crystal's structure and ground state.", "The ground state's two gaps alone don't show whether spin–orbit coupling has inverted the bands.", "Without spin–orbit coupling, the gap in r²SCAN+rVV10 of a compound of Pb, Bi or Po can be far wider than the real one, as it is in PbTe and Bi₂Te₃.", "With spin–orbit coupling a gap in r²SCAN+rVV10 is usually too narrow, unless the bands are inverted, so it needn't be nearer the real one than the gap without."], "caution": "Some of these results are doubtful; see the notes after them.", "structure": {"cell": {"a": 10.493}, "sites": [["Cs", "8c", 0.25, 0.25, 0.25], ["Pb", "2a", 0, 0, 0], ["U", "6b", 0, 0.5, 0.5], ["S", "12d", 0.25, 0, 0.5], ["S", "12e", 0.2687, 0, 0]], "relaxed_in": "r²SCAN+rVV10", "starting_structure": "a calculated one from the Alexandria database"}, "values": {"refractive_index_at_long_wavelengths": 3.09, "electronic_permittivity": 9.56, "refractive_index_at_589_nm": 2.89, "abbe_number": null, "onset_of_direct_absorption_at_1_per_μm_eV": 1.28, "onset_above_band_gap_eV": 0.0, "onset_of_direct_absorption_at_10_per_μm_eV": 1.35, "direct_absorption_at_589_nm_per_μm": 31, "efficiency_of_an_ideal_solar_cell_0.5_μm_thick_by_direct_absorption_percent": 32.8}, "ground_state": {"method": "r²SCAN+rVV10", "program": "dft", "energy_above_hull_meV_per_atom": 28, "magnetic_order": "none"}, "notes_on_the_results": {"notes": ["Every transition is moved up by 0.56 eV, which makes the least direct gap 1.28 eV, as in HSE06. That is also its band gap. The calculated cell is nearly 4 copies of a smaller one, whose bands it folds together, so the least direct gap here may be an indirect gap of that smaller cell.", "The transition across r²SCAN+rVV10's least direct gap, at Γ in this cell's folded zone, is weak: its Kane energy 2|p|²/m is 0.37 eV, as a mean over polarisations. Several states lie at each end, and the Kane energy is summed over those at one end. The first transition at that point whose mean Kane energy is 1 eV or more lies 0.43 eV higher. But absorption is strong just above that gap, so the transition across the least direct gap doesn't describe the edge.", "Up to 8 eV, the mean ε₂, smoothed by 0.1 eV, has peaks of 9.6 at 1.5 eV, 8.1 at 4.4 eV and 6.1 at 5.8 eV.", "Light of 589 nm lies above the direct gap, so the index there is the real part of a complex one, which we haven't tested and which can change fast with the wavelength. The index doesn't rise from 656 nm to 486, where it is 2.89 and 2.52, so it has no Abbe number.", "Sunlight (AM1.5G) offers 36.3 mA/cm² above the band gap of 1.28 eV, of which a film 500 nm thick on a mirror, with no reflection at its front, absorbs 36.3. With only the radiative loss of a perfect absorber with that gap, a film's efficiency would be 32.8%.", "With an empty 5f shell, the real absorption can begin far under HSE06's gap. UO₃'s begins about 1 eV under it (Wei et al., Chem. Sci. 16, 6744, 2025), and uranyl salts absorb from 2.5 eV (Skrodzki et al., Sci. Rep. 8, 11629, 2018), though our HSE06 gives UO₂F₂ a gap of 5.0 eV. If p, d or f levels of Pb and uranium form a band edge, spin–orbit coupling mixes them, which can brighten a weak or forbidden transition, though not one that parity forbids. r²SCAN+rVV10 misplaces the f levels of uranium, so the transitions from or to them are unreliable.", "Spin–orbit coupling, which is left out, narrows the band gap by 0.46 eV, and may move the onsets by as much. A solar cell's efficiency could be far from this one.", "Spin–orbit coupling may invert these bands, which would make this spectrum's edge false."]}, "run_times": {"this_property": ["HSE06 single point with band energies (20 atoms, 3×3×3 k-mesh, bands at 4 k-points): 83 s on 16 vCPUs (AMD EPYC).", "r²SCAN+rVV10 single point with independent-particle optics (20 atoms, 4×4×4 k-mesh, 220 bands, k·p interpolation between the k-points): 1.7 min on 4 vCPUs (Intel Xeon).", "r²SCAN+rVV10 single point with independent-particle optics (20 atoms, 4×4×4 k-mesh, 1 k-point for the optics, 68 empty bands): 71 s on 4 vCPUs (Intel Xeon).", "Together these used 34 vCPU-minutes."]}}